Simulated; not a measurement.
{"formula": "YIn2PuSe4", "space_group": "P2/m", "property": "electric field gradients and quadrupole couplings", "method": {"name": "r²SCAN+rVV10", "program": "dft", "known_error": "In our tests on 74 crystals, none a known magnet or with a U, 83 quadrupole couplings lay typically 10% from the measured ones, but small ones can be far off, and in four salts with nearly degenerate d orbitals Fe's Mössbauer splittings were mostly 1.6 to 3 times too large."}, "notes": ["The gradients are for atoms at rest. Vzz is the tensor's principal value of largest size. A coupling is the size of eQVzz/h, for the isotope's tabulated quadrupole moment Q (Stone, IAEA, INDC(NDS)-0833, 2021). A site's number counts its element's sites in the structure's order.", "Spin–orbit coupling is left out, which can move the gradients at and beside In and Pu. In our tests it moved some heavy elements' by next to nothing, and Bi's in Bi₂Se₃ by over half.", "The gradients are those of the magnetic state, whose order, uneven filling of the orbitals or slight distortion can give a site a gradient or an asymmetry that the structure's symmetry forbids. Where it makes a site's atoms differ, the largest is given. An NQR line leaves out the hyperfine field of that order, which would split it.", "The remaining notes are on the crystal's structure and ground state.", "A partly filled 5f shell has several states in r²SCAN, and a calculation can end in one that is up to 0.1 eV per atom above the lowest, with another gap and another ranking of the magnetic orders.", "r²SCAN puts the filled 5f levels of plutonium too high and the empty ones too low, so the real gap may be much wider than r²SCAN's.", "r²SCAN+rVV10 can choose the wrong magnetic order, or give one to a crystal that really has none."], "caution": "The crystal's structure or ground state is in some doubt; see the notes after the results.", "values": {"sites": {"Y": {"Vzz_1e21_V_per_m2": 0.77, "asymmetry": 0.11}, "In1": {"Vzz_1e21_V_per_m2": -1.99, "asymmetry": 0.06, "Vzz_axis": "at 42° to its shortest bond (to Se)", "isotope": "115In", "quadrupole_coupling_size_MHz": 37.1, "highest_NQR_line_MHz": 6.19}, "In2": {"Vzz_1e21_V_per_m2": -1.72, "asymmetry": 0.17, "Vzz_axis": "at 47° to its shortest bond (to Se)", "isotope": "115In", "quadrupole_coupling_size_MHz": 32.1, "highest_NQR_line_MHz": 5.34}, "Pu": {"Vzz_1e21_V_per_m2": null}, "Se1": {"Vzz_1e21_V_per_m2": 4.51, "asymmetry": 0.03}, "Se2": {"Vzz_1e21_V_per_m2": 3.69, "asymmetry": 0.68}}}, "structure": {"cell": {"a": 7.247, "b": 4.149, "c": 7.989, "beta": 107.31}, "sites": [["Y", "1a", 0, 0, 0], ["In", "1f", 0, 0.5, 0.5], ["In", "1g", 0.5, 0, 0.5], ["Pu", "1e", 0.5, 0.5, 0], ["Se", "2m", 0.2569, 0, 0.7874], ["Se", "2n", 0.2313, 0.5, 0.2105]], "relaxed_in": "r²SCAN+rVV10", "starting_structure": "a calculated one from the Alexandria database"}, "ground_state": {"method": "r²SCAN+rVV10", "program": "dft", "energy_above_hull_meV_per_atom": 61, "magnetic_order": "antiferromagnetic"}, "notes_on_the_results": {"notes": ["In 10²¹ V/m², Vzz comes out as +9.77 (asymmetry 0.02) at Pu. That isn't given as a value, since the f shell may be partly filled, and this calculation can't be relied on for which of its orbitals are filled.", "By Löwdin's projections, In1's p orbital along the axis of Vzz holds 0.36 electrons, and the two across it 0.32 each on average; In2's p orbital along the axis of Vzz holds 0.33 electrons, and the two across it 0.30 each on average. These counts move charge from anions to cations, so they compare only between sites with like neighbours, and to about 0.03 electron. In our tests an imbalance of under 0.2 electron followed the gradient poorly.", "The remaining notes are on the crystal's structure and ground state.", "The ground state's moments on plutonium are the spins alone, without the orbital moments that spin–orbit coupling brings. The real moments on plutonium, and their order, may be quite different, or they may vanish."]}, "run_times": {"this_property": ["r²SCAN+rVV10 single point with electric field gradients (16 atoms, 84 k-points, spin-polarised): 1.9 min on 16 vCPUs (Intel Xeon).", "r²SCAN+rVV10 single point (16 atoms, 84 k-points, spin-polarised): 1.8 min on 16 vCPUs (Intel Xeon).", "Together these used 58 vCPU-minutes."]}}